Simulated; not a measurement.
{"film": "Mo", "face": "Mo(110)", "precursor": "MoO2I2", "co_reactants": ["CH3CH2OH"], "about": "A calculated cycle of thermal atomic layer deposition (ALD), in growth on one face of the film itself, so it says nothing of nucleation on another material. Its values are calculated, and use a measurement only where they say so. The precursor and the process may never have been tried, and volatility wasn't calculated. * marks an adsorbed species, (g) a gas and (s) a solid. Formulas show which atoms are joined, and no multiple bonds.", "caveat": "In rev-vdW-DF2's tests of this slab with Cl, CO and an adatom, a finer k-mesh than the energies' moved an energy of adsorption by up to 0.03 eV (1.5%), a wider cell (where the site was the same) by 0.02 eV (0.8%), and more held layers by 0.02 eV (0.9%), where the percentages are of those energies' mean size.", "series": ["Thermal ALD on Mo(110) with CH3CH2OH, in which the metal's precursor changes", "Thermal ALD on Mo(110) from MoO2I2, in which the co-reactant changes", "Thermal ALD from MoO2I2 and CH3CH2OH, in which the film or its face changes"], "conditions": "MoO2I2 at 10 Pa for 2 s, then CH3CH2OH at 100 Pa for 10 s, each followed by 5 s in vacuum.", "method": {"slab": "The slab was cut from the crystal at rev-vdW-DF2's lattice (a = 3.149 Å), and is 6.7 Å thick, with its lowest 50% of atoms held.", "dft": "Plane-wave PAW DFT in our DFT code. Each adsorbed fragment and each step was calculated alone on a slab about 11 to 14 Å wide. Learned potentials proposed poses and paths, and rev-vdW-DF2 gave the structures and the adsorbates' harmonic vibrations. r²SCAN+rVV10, optB88-vdW and RPBE are single points on those. optB88-vdW is close kin to rev-vdW-DF2, so their agreement shows little. RPBE has no dispersion, and can leave a molecule unbound on those structures, which acts as a false barrier to its landing, so its kinetics means little for bulky precursors.", "network": "The steps were listed by rule: the loss of each ligand, the scissions of small fragments, chosen transfers of H and of ligands, and the ways to volatile products. A step outside that list may be faster. A metal complex or silane that any of our cycles doses is taken only in the pose in which it lands, even where a step makes it on the face. Some have a form that is lower by 0.2 to about 2 eV, so such a step can be far too slow. A larger ligand breaks down only by the one or two routes that a rough search with the learned potential PET-MAD found easiest, and takes H in one order. That choice matters: for one Ru precursor, adding other cycles' carbon fragments cut the growth 7 to 600 times, and the precursor's own deposition thousands of times.", "rates": "Harmonic transition-state theory, on the adsorbates' own modes less a saddle's lowest, with those under 50 cm⁻¹ raised to that, and ideal gases with their full entropy. There's no tunnelling, and equivalent paths count once. Diffusion and a molecule's landing in its adsorbed state are assumed to have no barrier. An atom joins or leaves a solid, with no barrier, as a bare adatom. On a flat face a lone one usually lies well above the solid, so the last ligand may leave more easily at a real step or island. A metal atom can also do so with one of the face's O, as at a kink, and in a further run with one halogen. Either can give etching, which may or may not be real. Where DFT's layers of a compound film's own elements, or of Al or Zn, gather into islands, atoms also pass straight between those and the solids, which can speed etching as well as growth, though a step's values are a lone adatom's. Other atoms first have to leave theirs.", "simulation": "Our own mean-field rate equations, with 15 sites a nm² and nothing fitted to measurements, ran from the clean face for up to 100 cycles. Residues can go on building up for thousands, so even a growth that isn't marked as still changing may later fall, or stop. By-products never return, one with a metal, Si or B but no C or H leaves no faster than its vapour pressure in that functional allows (where it isn't also a reactant, and the calculated solids and 100 Pa of O2 can make it up; RPBE's is often many powers of ten above the others', and can give false etching), and the face keeps its structure. In a cycle, residues stay on top and block the face, and a solid that their chemical potentials favour is only noted. The precursor was also run by itself, on the steps that all its cycles on this face share, and once more with its metal's carbides, nitrides, oxides and phosphides free to grow and one atomic layer of the film within reach. Any carbon of its own can also become graphite, with no barrier, in a third such run, and in no other. In those three its own O, and its N except on a nitride, are crowded as its other fragments are. No other solid has a surface of its own, so the model can miss the growth of an oxide that ends a real window. The cycles ended sooner only where they repeated exactly, or were very slow to integrate. Any others are marked as still changing if their deposit varied by over 5% plus 0.005 atoms a nm² in the last 30, unless they swing. A swing's mean can depend on the time steps. Bare foreign adatoms that are under 1e-20 a site name no solid, unless the face also holds islands of them, or bare carbon chains. A gas whose solids weren't calculated is assumed to have another halide's vapour pressure: MoOI4 takes MoOBr4's. In rev-vdW-DF2 at 300 °C, 37 pairs of one metal's like chlorides, bromides and iodides, of which at least one was under 100 Pa, differed by a mean 0.8 powers of ten (6% of the free energy of vaporisation), and Mo's and Rh's fluorides by up to 4.", "crowding": "A fragment's binding weakens as in DFT's layers of it, or of one with the same two or more atoms other than H, and steeply beyond the densest, which a small cell can make too sharp for a large ligand. Any other, and NH3, is raised by the layer's spreading pressure times its van der Waals footprint, and if it's volatile by at most its binding. Any attraction in DFT's layers is left out, unless single atoms gather into islands. A gas with a calculated vapour pressure counts as volatile above 1e-4 Pa, a sharp switch that can itself start or stop the growth. Only this cycle's own layers lend their curves, so another cycle on this face may crowd the same fragment differently. A molecule that may lie on top of the layer takes almost no room, so one that evaporates slowly can pile up past a layer. A metal complex's saddle is raised as its reactants are, and any other by the mean of its two sides. There are no hydrogen bonds between unlike species, so NH3 and H2O are hindered too much. In 5678 of our rev-vdW-DF2 calculations of a fragment or a saddle in a layer of another, made after this rule was chosen, the mean rise was 0.52 eV, and 0.80 eV by this rule, whose mean error was 0.50 eV (77% of the rises' mean size). 40% of those layers were of O, CO, Cl or F, and 75% on pure metals. A full layer can jam, since a step's products need their whole size in it, which can give a false lack of growth. Growth can be very sensitive to those sizes: making one residue 7% smaller cut one cycle's a hundredfold, and giving fragments that differ only in H their own sizes, in place of one, moved some onsets by over 200 K, in several functionals alike. The model also assumes that H crowds only H, that bare metal atoms crowd only each other, that a co-reactant's own O, N, halogen, Si, B, Al or Zn species crowd only each other (but for O beside a halide or oxide precursor), and that all the rest crowd each other. In DFT's layers those groups do crowd each other. The assumption stands in for a real layer's defects and for reactions on top of it, so the groups' amounts can add up to more than a real face holds. One further run has a single group. Where a layer was calculated in two cells, and its lone fragment binds more strongly in the wider one than in the narrower, that gain is left out, as is any smaller repulsion."}, "checks_against_measurements": ["This model missed our pass mark against published processes (70% of each outcome right, and temperatures within 50 K, better than guessing their median and 75% in order). So did an earlier version, whose cases guided its changes. It ran at its own doses, on flat faces, and is fitted to no case, but wasn't built blind to any. Growth counted, self-limited or not, at any temperature that the paper tried, unless one foreign solid stayed favoured. The figures are rev-vdW-DF2's. Its new cases are too few for a pass. Of 6 processes that grew the metal, it grew it in 3, but all of those are just old cases with one more dose. In 6 that grew an oxide or a nitride, it grew no metal, but nothing else either. For 7 precursors, its temperatures of decomposition were a mean 219 K from the published ones (42% of the absolute temperature; +162 K with its sign), or 120 K (23%; +40 K) if their carbon can become graphite, against 85 K for guessing their median. Many of the published ones are only upper bounds, and one is disputed. On the old cases, which are no test of the changes, it grew the metal in 19 of the 24 that did (RPBE in 4, and rev-vdW-DF2 in 2 if every adsorbate crowds every other), and wrongly in 3 of the 11 that didn't. It was off by 78 K (16%; +58 K) in 18 lowest reported temperatures of growth, against 47 K for guessing, and by 267 K (50%; +255 K) in 8 of decomposition, or 126 K (24%; +37 K) with graphite, against 86 K. Temperatures outside 50 to 650 °C count as those ends, and without graphite 9 of the 15 precursors didn't decompose below 650 °C. Most of the processes that grew the metal burn the ligands of Ru, Rh or Ir, and none confirms the model's growth from a chloride, or of a silicide or an aluminide.", "Against the tabulated enthalpies of 26 whole reactions of 12 precursors (halides, carbonyls and RuO₄), for each molecule of precursor, the mean absolute error was 1.57 eV (47% of the mean size) in rev-vdW-DF2, 1.59 (47%) in r²SCAN+rVV10, 1.94 (57%) in optB88-vdW and 1.76 (52%) in RPBE. Every one was too far uphill in every method, so the methods' spread doesn't show this error. VASP repeated three of them in all but RPBE, and was a further 0.05 to 0.36 eV uphill (2% to 13% of the error). In rev-vdW-DF2, 93 differences between them of over 0.3 eV (5.1 on average) were 15% off, and 95% had the right sign. So rev-vdW-DF2 missed our pass mark (0.5 eV and 15%). For 3 that burn two precursors' ligands, the mean absolute error was 5.53 eV (8.9% of the mean size) in rev-vdW-DF2, 4.46 (7.1%) in r²SCAN+rVV10, 5.67 (9.1%) in optB88-vdW and 4.88 (7.8%) in RPBE. So rev-vdW-DF2 missed our pass mark (the same).", "Against 15 barriers of small molecules on Ru, Rh, Ir and NiAl, derived from measurements (three are those of functionals that match molecular beams, one of them RPBE), the mean absolute error was 0.41 eV (46% of the mean size) in rev-vdW-DF2, 0.50 (55%) in r²SCAN+rVV10, 0.35 (39%) in optB88-vdW and 0.16 (18%) in RPBE. On average rev-vdW-DF2 put the 7 from the gas 0.56 eV (77%) too low, the 5 splittings on the surface 0.29 eV (31%) too low and the 3 recombinations 0.28 eV (22%) too high. In rev-vdW-DF2, 29 differences between them of over 0.2 eV (0.87 on average) were 58% off, and 86% had the right sign. So rev-vdW-DF2 missed our pass mark (0.2 eV and 25%, with differences under 50% off and 85% right in sign). RPBE met it. Trends between faces are barely tested. No measured case had a halogen, a precursor or a large ligand, or was on Mo or a silicide.", "Against 9 binding energies of H, O and small molecules on Ru, Rh and Ir, derived from measurements, the mean absolute error was 0.33 eV (29% of the mean size) in rev-vdW-DF2, 0.49 (43%) in r²SCAN+rVV10, 0.33 (29%) in optB88-vdW and 0.29 (25%) in RPBE. In rev-vdW-DF2, all of them were too strong. RPBE's error is mostly that of NH₃ and two alkanes, which it binds too weakly or not at all. In rev-vdW-DF2, 7 differences between them of over 0.2 eV (0.61 on average) were 25% off, and 100% had the right sign. So rev-vdW-DF2 missed our pass mark (0.2 eV and 25%, with differences under 50% off and 85% right in sign). Trends between faces are barely tested. No measured case had a halogen, a precursor or a large ligand, or was on Mo or a compound."], "this_network": {"fragments": 64, "steps": {"with a saddle": 119, "with no saddle on their lowest proposed path": 2, "with an estimated top": 4, "dropped, since a fragment of theirs falls apart by itself": 4, "left out for want of a value": 1}, "layers": 11, "left_out": ["MoI* + H* → Mo* + HI*"]}, "how_steps_are_given": "Each functional's list is the reaction energy and the barrier (electronic, in eV), and log10 of the rate constant per second at 200, 300 and 400 °C. All are for the bare face, and count from reactants that lie apart, so crowding changes them. A rate is the constant times each reactant's coverage, and a landing's is for one site at its dose's pressure. The bonds and the prefactor are rev-vdW-DF2's, and the prefactor goes with the electronic barrier at 300 °C. The lists of fastest steps rank only scissions, chosen transfers and desorption, and not additions or most other reverse steps, which may be faster.", "cycle": {"simulation": "rev-vdW-DF2's at 400 °C", "outcome": "no growth of Mo, with solid MoO2 favoured", "route": "A closed route for one unit of film, which doesn't run at any useful rate. It's pieced together from the commonest steps in any of that simulation's cycles, with a preference for taking up a co-reactant and for ordinary by-products.", "net": {"reaction": "MoO2I2(g) + 3 CH3CH2OH(g) → Mo(s) + 3 CH3CHO(g) + 2 H2O(g) + 2 HI(g)", "electronic energy, and free energy at 200, 300 and 400 °C with each gas at 1 bar, in eV": {"rev-vdW-DF2": [3.22, 0.65, 0.22, -0.22], "r²SCAN+rVV10": [3.5, 0.93, 0.49, 0.06], "optB88-vdW": [3.43, 0.86, 0.43, -0.01], "RPBE": [3.15, 0.58, 0.14, -0.29]}, "agreement": "The functionals agree on the sign at 300 °C, where they differ by up to 0.35 eV, or 109% of its mean size.", "by_other_methods": {"about": "Enthalpy at 298 K, partly from measurement. The gases and the solid's free atoms are in each method, in Gaussians, with rev-vdW-DF2's vibrations. The atoms condense by their elements' measured enthalpies of sublimation (CRC Handbook, 2000), and a compound forms from its elements in rev-vdW-DF2. It has no spin–orbit coupling, whose lowering of a heavy atom would put deposition further downhill. No rate or simulation uses it. Against the tabulated enthalpies of 12 reductions of gaseous halides and oxides by H₂, the mean absolute error was 0.46 eV (20% of the mean size) in ωB97M-V, 0.55 (23%) in ωB97M(2) and 0.35 (15%) in CCSD(T). So ωB97M-V missed our pass mark (0.5 eV and 15%). On the 26 reactions by which the slabs' methods were checked, the mean absolute error was 0.72 eV (21% of the mean size) in ωB97M-V, 0.85 (25%) in ωB97M(2) and 0.32 (9.4%) in CCSD(T). On the 3 that burn ligands, the mean absolute error was 1.68 eV (2.7% of the mean size) in ωB97M-V, 1.68 (2.7%) in ωB97M(2) and 0.32 (2.1%) in CCSD(T) (on the 1 that gave a value). No scored case had Rh or Ir.", "enthalpy_at_25_°C_eV": {"CCSD(T)": 1.7, "ωB97M-V": 1.02, "ωB97M(2)": 2.22}}}, "doses": [{"dose": "MoO2I2", "sum": "MoO2I2(g) + 2 H* → Mo(s) + 2 HI(g) + 2 O*", "steps": [{"step": "MoO2I2(g) → MoO2I2*", "rev-vdW-DF2": [-6.28, 0.0, 3.6, 3.6, 3.5], "r²SCAN+rVV10": [-7.0, 0.0, 3.6, 3.6, 3.5], "optB88-vdW": [-6.14, 0.0, 3.6, 3.6, 3.5], "RPBE": [-4.01, 0.0, 3.6, 3.6, 3.5]}, {"step": "MoO2I2* → MoO2I* + I*", "rev-vdW-DF2": [-0.36, 0.35, 9.0, 9.6, 10.1], "r²SCAN+rVV10": [-0.3, 0.39, 8.6, 9.3, 9.8], "optB88-vdW": [-0.38, 0.29, 9.6, 10.2, 10.5], "RPBE": [-0.38, 0.33, 9.2, 9.8, 10.3], "bonds_at_the_saddle": "Mo–I 3.85 Å", "log10_prefactor": 12.7}, {"step": "MoO2I* → MoO2* + I*", "rev-vdW-DF2": [-0.18, 0.1, 11.1, 11.3, 11.4], "r²SCAN+rVV10": [-0.19, 0.12, 10.9, 11.1, 11.3], "optB88-vdW": [-0.18, 0.08, 11.4, 11.5, 11.6], "RPBE": [-0.21, 0.06, 11.5, 11.6, 11.7], "bonds_at_the_saddle": "Mo–I 4.12 Å", "log10_prefactor": 12.2}, {"step": "MoO2* → MoO* + O*", "rev-vdW-DF2": [0.02, 10.8, 11.1, 11.3], "r²SCAN+rVV10": [-0.01, 10.8, 11.1, 11.3], "optB88-vdW": [-0.01, 0.15, 11.0, 11.3, 11.5], "RPBE": [-0.07, 0.07, 11.8, 11.9, 12.0], "bonds_at_the_saddle": "Mo–O 3.15 Å", "log10_prefactor": 12.6}, {"step": "MoO* → Mo(s) + O*, as at a kink, with no saddle by assumption", "reaction_energy_eV": {"rev-vdW-DF2": -1.58, "r²SCAN+rVV10": -1.63, "optB88-vdW": -1.51, "RPBE": -1.52}}, {"step": "H* + O* → OH*", "times": "2", "rev-vdW-DF2": [1.12, 1.76, -4.9, -1.6, 0.7], "r²SCAN+rVV10": [1.17, 1.86, -5.9, -2.5, 0.0], "optB88-vdW": [1.12, 1.82, -5.4, -2.1, 0.3], "RPBE": [1.11, 1.74, -4.6, -1.4, 0.8], "bonds_at_the_saddle": "O–H 1.16 Å", "log10_prefactor": 13.9}, {"step": "OH* + I* → HI* + O*", "times": "2", "rev-vdW-DF2": [1.33, 1.43, -0.7, 1.7, 3.4], "r²SCAN+rVV10": [1.49, 1.59, -2.4, 0.3, 2.2], "optB88-vdW": [1.32, 1.44, -0.8, 1.6, 3.3], "RPBE": [1.26, 1.45, -0.9, 1.5, 3.2], "bonds_at_the_saddle": "I–H 1.75 Å, H–O 1.74 Å", "log10_prefactor": 14.3}, {"step": "HI* → HI(g)", "times": "2", "rev-vdW-DF2": [0.91, 0.91, 5.8, 7.4, 8.5], "r²SCAN+rVV10": [1.01, 1.01, 4.8, 6.6, 7.8], "optB88-vdW": [0.89, 0.89, 6.1, 7.6, 8.7], "RPBE": [0.32, 0.32, 12.2, 12.6, 12.9], "log10_prefactor": 15.4}]}, {"dose": "CH3CH2OH", "sum": "3 CH3CH2OH(g) + 2 O* → 3 CH3CHO(g) + 2 H2O(g) + 2 H*", "steps": [{"step": "CH3CH2OH(g) → CH3CH2OH*", "times": "3", "rev-vdW-DF2": [-0.92, 0.0, 5.1, 5.0, 5.0], "r²SCAN+rVV10": [-1.08, 0.0, 5.1, 5.0, 5.0], "optB88-vdW": [-0.96, 0.0, 5.1, 5.0, 5.0], "RPBE": [-0.14, 0.0, 2.3, 2.2, 2.2]}, {"step": "CH3CH2OH* → CH3CH2O* + H*", "times": "3", "rev-vdW-DF2": [-1.61, 0.24, 12.0, 12.2, 12.3], "r²SCAN+rVV10": [-1.72, 0.26, 11.8, 12.0, 12.2], "optB88-vdW": [-1.63, 0.26, 11.7, 12.0, 12.1], "RPBE": [-1.41, 0.29, 11.5, 11.7, 11.9], "bonds_at_the_saddle": "O–H 1.19 Å", "log10_prefactor": 14.3}, {"step": "CH3CH2O* → CH3CHO* + H*", "times": "3", "rev-vdW-DF2": [-0.13, 0.8, 5.9, 7.1, 8.0], "r²SCAN+rVV10": [-0.21, 0.82, 5.8, 7.0, 7.9], "optB88-vdW": [-0.01, 0.89, 4.9, 6.3, 7.3], "RPBE": [0.03, 0.93, 4.6, 6.0, 7.0], "bonds_at_the_saddle": "C–H 1.56 Å", "log10_prefactor": 14.2}, {"step": "CH3CHO* → CH3CHO(g)", "times": "3", "rev-vdW-DF2": [2.13, 2.13, -4.5, -0.7, 2.0], "r²SCAN+rVV10": [2.4, 2.4, -7.4, -3.1, 0.0], "optB88-vdW": [2.1, 2.1, -4.2, -0.4, 2.3], "RPBE": [1.13, 1.13, 6.1, 8.1, 9.5], "log10_prefactor": 18.1}, {"step": "H* + O* → OH*", "times": "2", "values": "as above"}, {"step": "OH* + H* → H2O*", "times": "2", "rev-vdW-DF2": [1.43, 1.81, -5.2, -1.9, 0.5], "r²SCAN+rVV10": [1.58, 1.95, -6.7, -3.1, -0.6], "optB88-vdW": [1.45, 1.86, -5.7, -2.3, 0.1], "RPBE": [1.17, 1.71, -4.2, -1.0, 1.2], "bonds_at_the_saddle": "O–H 1.19 Å", "log10_prefactor": 14.0}, {"step": "H2O* → H2O(g)", "times": "2", "rev-vdW-DF2": [0.68, 0.68, 8.4, 9.4, 10.2], "r²SCAN+rVV10": [0.79, 0.79, 7.2, 8.5, 9.3], "optB88-vdW": [0.69, 0.69, 8.3, 9.4, 10.1], "RPBE": [0.29, 0.29, 12.5, 12.9, 13.1], "log10_prefactor": 15.4}]}]}, "competing_reactions": {"fastest_steps_of_each_reactant_and_ligand": {"MoO2I2*": [{"step": "MoO2I2* → MoO2* + 2 I*, with no saddle by assumption", "note": "Many starts of MoO2I2* fell apart as they relaxed on the learned potential PET-MAD, so the simulation lets it split and rejoin with no saddle, beside any path that has one. DFT didn't test that.", "reaction_energy_eV": {"rev-vdW-DF2": -0.54, "r²SCAN+rVV10": -0.49, "optB88-vdW": -0.56, "RPBE": -0.6}}, {"step": "MoO2I2* → MoO2I* + I*", "values": "as above"}, {"step": "MoO2I2* → MoOI2* + O*", "rev-vdW-DF2": [-0.27, 0.42, 8.5, 9.2, 9.8], "r²SCAN+rVV10": [-0.24, 0.45, 8.2, 9.0, 9.6], "optB88-vdW": [-0.32, 0.4, 8.7, 9.4, 10.0], "RPBE": [-0.33, 0.38, 8.9, 9.6, 10.1], "bonds_at_the_saddle": "Mo–O 2.69 Å", "log10_prefactor": 12.9}, {"step": "MoO2I2* → MoO2I2(g)", "rev-vdW-DF2": [6.28, 6.28, -47.5, -35.9, -27.9], "r²SCAN+rVV10": [7.0, 7.0, -55.2, -42.3, -33.3], "optB88-vdW": [6.14, 6.14, -46.0, -34.7, -26.9], "RPBE": [4.01, 4.01, -23.3, -16.0, -10.9], "log10_prefactor": 19.3}], "CH3CH2OH*": [{"step": "CH3CH2OH* + O* → CH3CH2O* + OH*", "rev-vdW-DF2": [-0.49, 0.15, 12.2, 12.2, 12.3], "r²SCAN+rVV10": [-0.55, 0.14, 12.2, 12.3, 12.3], "optB88-vdW": [-0.51, 0.16, 12.1, 12.2, 12.2], "RPBE": [-0.3, 0.28, 10.7, 11.1, 11.3], "bonds_at_the_saddle": "O–H 1.23 Å, H–O 1.19 Å", "log10_prefactor": 13.6}, {"step": "CH3CH2OH* → CH3CH2O* + H*", "values": "as above"}, {"step": "CH3CH2OH* → CH3CH2OH(g)", "rev-vdW-DF2": [0.92, 0.92, 7.4, 9.0, 10.1], "r²SCAN+rVV10": [1.08, 1.08, 5.8, 7.7, 8.9], "optB88-vdW": [0.96, 0.96, 7.0, 8.7, 9.8], "RPBE": [0.14, 0.14, 13.0, 13.1, 13.1], "log10_prefactor": 17.1}]}, "the_precursor_alone": {"about": "One dose and purge of the precursor on the clean face at 400 °C, in rev-vdW-DF2's simulation.", "gases_given_off_less_taken_up_per_nm2": {"MoO2I2(g)": -11, "MoOI3(g)": 7.0, "I2(g)": 0.067, "MoOI2(g)": 0.014}, "left_on_each_nm2": {"O*": 14}, "doubt": "For its gases to leave at 400 °C, the model's crowding has to weaken their binding: MoOI3's by at least 4.2 eV. On a real face they may stay, or react in another way.", "one_of_its_routes": "MoO2I2(g) → 1/3 Mo(s) + 2/3 MoOI3(g) + 4/3 O*", "steps": [{"step": "MoO2I2(g) → MoO2I2*", "values": "as above"}, {"step": "MoO2I2* → MoOI2* + O*", "times": "2/3", "values": "as above"}, {"step": "MoO2I2* → MoO2* + 2 I*, with no saddle by assumption", "times": "1/3", "values": "as above"}, {"step": "MoOI2* + I* → MoOI3*", "times": "2/3", "rev-vdW-DF2": [0.24, 0.45, 7.8, 8.6, 9.2], "r²SCAN+rVV10": [0.24, 0.51, 7.1, 8.1, 8.7], "optB88-vdW": [0.25, 0.44, 7.9, 8.7, 9.3], "RPBE": [0.32, 0.48, 7.4, 8.3, 9.0], "bonds_at_the_saddle": "Mo–I 3.12 Å", "log10_prefactor": 12.5}, {"step": "MoOI3* → MoOI3(g)", "times": "2/3", "rev-vdW-DF2": [6.97, 6.97, -54.2, -41.4, -32.4], "r²SCAN+rVV10": [7.53, 7.53, -60.1, -46.3, -36.6], "optB88-vdW": [6.79, 6.79, -52.3, -39.8, -31.1], "RPBE": [4.58, 4.58, -28.7, -20.4, -14.5], "log10_prefactor": 19.9}, {"step": "MoO2* → MoO* + O*", "times": "1/3", "values": "as above"}, {"step": "MoO* → Mo(s) + O*, as at a kink, with no saddle by assumption", "times": "1/3", "values": "as above"}]}, "by_thermodynamics": {"about": "Each reactant's most favourable overall reaction by itself or with the film, whatever its rate, among the calculated solids and this network's gases, by rev-vdW-DF2's free energy at 300 °C.", "MoO2I2": {"reaction": "Mo(s) + MoO2I2(g) → MoI2(s) + MoO2(s)", "electronic energy, and free energy at 200, 300 and 400 °C with each gas at 1 bar, in eV": {"rev-vdW-DF2": [-2.69, -1.48, -1.24, -1.01], "r²SCAN+rVV10": [-3.13, -1.92, -1.68, -1.45], "optB88-vdW": [-2.95, -1.74, -1.5, -1.27], "RPBE": [-0.73, 0.47, 0.71, 0.95]}, "agreement": "The functionals disagree on the sign at 300 °C, where they differ by up to 2.39 eV, or 186% of its mean size."}, "CH3CH2OH": {"reaction": "9/2 Mo(s) + CH3CH2OH(g) → 2 Mo2C(s) + 1/2 MoO2(s) + 3 H2(g)", "electronic energy, and free energy at 200, 300 and 400 °C with each gas at 1 bar, in eV": {"rev-vdW-DF2": [-1.44, -2.97, -3.15, -3.34], "r²SCAN+rVV10": [-1.17, -2.7, -2.88, -3.07], "optB88-vdW": [-1.52, -3.05, -3.23, -3.42], "RPBE": [-0.39, -1.92, -2.1, -2.29]}, "agreement": "The functionals agree on the sign at 300 °C, where they differ by up to 1.13 eV, or 40% of its mean size."}}, "decomposition_in_the_gas": {"method": "Single points in Gaussian bases in our DFT code, on PBE0-D3(BJ) structures, for the single steps that a search with the learned potential OrbMol-v2 found likeliest. Saddles have transition-state theory's rates, and bonds that break without one a ceiling, from rejoining at every collision. The rates are for 10 Pa of the vapour in 100 Pa of N2, and are forward ones alone, so less is lost where the products rejoin. Surfaces, chains and routes of several steps aren't counted, and can be far faster. Against 5 measured rates of silanes' and aluminium alkyls' eliminations at high pressure, the rates were off by a mean factor of 18.1 in ωB97M-V, 19.8 in PBE0-D3(BJ) and 86.0 in r²SCAN-D4. As free-energy barriers, in ωB97M-V, 8 differences between them of over 0.2 eV (0.68 on average) were 29% off, and 100% had the right sign. So ωB97M-V missed our pass mark (tenfold, with differences under 50% off and 85% right in sign). No transition metal's rate was checked, nor the slowing at low pressure. These rates aren't in the simulation.", "MoO2I2": {"fastest_at_400_°C": "MoO2I2 → MoO2I + I", "log10 of a ceiling on the calculated channels' forward rate per second at 200, 300 and 400 °C": {"ωB97M-V": [-12.8, -8.4, -5.3], "PBE0-D3(BJ)": [-15.4, -10.5, -7.0], "r²SCAN-D4": [-16.6, -11.4, -7.8], "ωB97M(2)": [-16.1, -11.0, -7.5], "CCSD(T)": [-15.3, -10.3, -6.9]}}, "CH3CH2OH": {"fastest_at_400_°C": "CH3CH2OH → C2H4 + H2O", "log10 of the calculated channels' forward rate per second at 200, 300 and 400 °C": {"ωB97M-V": [-16.4, -11.2, -7.5], "PBE0-D3(BJ)": [-16.1, -10.9, -7.2], "r²SCAN-D4": [-14.7, -9.7, -6.2], "ωB97M(2)": [-16.9, -11.6, -7.8], "CCSD(T)": [-17.1, -11.8, -7.9]}}}}, "simulated_growth": {"about": "Simulated every 25 °C. Growth is the metal's atoms a nm² in the last cycle, and counts from 0.15. It's unlimited, as in chemical vapour deposition, if it's over 30 or if a dose of the precursor by itself still deposits over a quarter as much after 200 to 1,900 s of it, on the shared steps, which lack any traps or routes that this cycle's add. That deposit may then still be changing, by tenfold or more. What one reactant deposits otherwise is named at about that share, and etching is a net loss of the metal. Such rates assume an endless supply of gas. Self-limited growth needn't be saturated, since the cycle may clear the residues that stop a reactant by itself. A window is where growth is self-limited, the metal's share of the deposit is within 9 at.% of the film's, the precursor doesn't go on depositing with its residues, and no foreign solid is named. One is named only if it's favoured at the end of every dose (in unlimited growth, of the precursor's), among the elements and the incomplete set of compounds, nearly all binary, that were calculated. The face also has to hold over one atom a nm² of each of its foreign elements, even if only in whole ligands, so a solid may be favoured within a window too. Of several, the one that gains most for each of its atoms is named, though another may be more stable. All four functionals put every checked deposition from a halide, a carbonyl or RuO4 too far uphill, by about half of its enthalpy's mean size, so a lack of growth, or etching, may be false even where they agree.", "doubt": "In rev-vdW-DF2 MoO2I2's dose is over 10,000 times its vapour pressure at 50 to 75 °C, so it would probably just condense there. The model doesn't let it, so any growth there may be false. Near or below the simulated amounts of O*, DFT's layers rebuild the face or react, so their saturation is unsure, and a real face may go on reacting.", "rev-vdW-DF2": {"outcomes": {"50 °C": "no growth of Mo, with solid MoO2 favoured", "75 to 250 °C": "no growth of Mo", "275 to 650 °C": "no growth of Mo, with solid MoO2 favoured"}, "°C": [100, 150, 200, 250, 300, 350, 400], "Mo in a cycle": [0, 0, 0.0071, 0, 0, 0, 0], "Mo from the precursor alone": [0, 0, 0, 0, 0.0086, 0, 0], "earlier_cycles_that_did_grow_where_the_last_doesn't,_if_ten_or_more": {"275 °C": 11}, "at_400_°C_where_the_cycles_give_no_growth": {"left_on_each_nm2": {"O*": 14}}}, "r²SCAN+rVV10": {"outcomes": {"50 to 125 °C": "no growth of Mo, with solid MoO2 favoured", "150 to 300 °C": "no growth of Mo", "325 to 650 °C": "no growth of Mo, with solid MoO2 favoured"}, "°C": [100, 150, 200, 250, 300, 350, 400], "Mo in a cycle": [0, 0, 0, 0.0089, 0, 0, 0], "Mo from the precursor alone": [0, 0, 0, 0.027, 0, 0, 0], "still_changing_in_the_last_cycle": "275 °C", "at_400_°C_where_the_cycles_give_no_growth": {"left_on_each_nm2": {"O*": 14}, "most_limiting_step": "The face is still slowly filling with O, of which the doses remove less than they bring."}}, "optB88-vdW": {"outcomes": {"50 to 125 °C": "no growth of Mo, with solid MoO2 favoured", "150 to 225 °C": "no growth of Mo", "250 to 650 °C": "no growth of Mo, with solid MoO2 favoured"}, "°C": [100, 150, 200, 250, 300, 350, 400], "Mo in a cycle": [0, 0, 0.013, 0, 0, 0, 0], "Mo from the precursor alone": [0, 0, 0.012, 0.025, 0, 0, 0], "still_changing_in_the_last_cycle": "225 °C", "at_400_°C_where_the_cycles_give_no_growth": {"left_on_each_nm2": {"O*": 14}, "most_limiting_step": "The face is still slowly filling with O, of which the doses remove less than they bring."}}, "RPBE": {"outcomes": {"50 to 650 °C": "no growth of Mo"}, "°C": [100, 150, 200, 250, 300, 350, 400], "Mo in a cycle": [0, 0, 0, 0, 0, 0, 0], "Mo from the precursor alone": [0, 0, 0, 0, 0, 0, 0], "at_400_°C_where_the_cycles_give_no_growth": {"left_on_each_nm2": {"O*": 14}}}, "rev-vdW-DF2, if every adsorbate crowds every other": {"50 °C": "no growth of Mo, with solid MoO2 favoured", "75 to 250 °C": "no growth of Mo", "275 to 650 °C": "no growth of Mo, with solid MoO2 favoured"}, "rev-vdW-DF2, if a metal atom can join or leave the film with one halogen, as at a kink": {"50 °C": "no growth of Mo, with solid MoO2 favoured", "75 to 250 °C": "no growth of Mo", "275 to 650 °C": "no growth of Mo, with solid MoO2 favoured"}}, "one_simulated_cycle": {"about": "Cycle 100 of rev-vdW-DF2's simulation at 400 °C, on each nm². Only the largest amounts are given.", "doses": [{"dose": "MoO2I2", "gases_given_off_less_taken_up": {}, "left_after_its_purge": {"O*": 14}}, {"dose": "CH3CH2OH", "gases_given_off_less_taken_up": {}, "left_after_its_purge": {"O*": 14}}]}, "simulated_window_up_to_400_°C": {"rev-vdW-DF2": "none", "r²SCAN+rVV10": "none", "optB88-vdW": "none", "RPBE": "none", "agreement": "No functional has one.", "rev-vdW-DF2, if every adsorbate crowds every other": "none", "rev-vdW-DF2, if the steps whose tops weren't found have no barrier": "none", "rev-vdW-DF2, if a metal atom can join or leave the film with one halogen, as at a kink": "none"}}